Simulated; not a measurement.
{"formula": "Na2CdPd2O6", "space_group": "C2/m", "property": "effective masses", "method": {"name": "r²SCAN without spin–orbit coupling or phonons, as the bare bands' conductivity masses, averaged over each edge's carriers at 300 K", "program": "The DFT code and BoltzTraP2 26.3.1"}, "notes": ["A carrier's mass is the harmonic mean over directions.", "The distance to the next band is the least at one k-point, among the states within 0.1 eV of the edge.", "Coordinates of k are in the reciprocal axes of the conventional cell.", "The remaining notes are on the crystal's structure and ground state.", "The gap of an oxide of Zn, Cd, In or tetravalent Sn in r²SCAN is often half the real one."], "caution": "Some of these results are doubtful; see the notes after them.", "structure": {"cell": {"a": 5.339, "b": 9.506, "c": 5.7, "beta": 108.15}, "sites": [["Na", "4g", 0, 0.1618, 0], ["Cd", "2c", 0, 0, 0.5], ["Pd", "4h", 0, 0.3351, 0.5], ["O", "4i", 0.2945, 0, 0.2966], ["O", "8j", 0.2433, 0.1859, 0.7001]], "relaxed_in": "r²SCAN", "starting_structure": "a calculated one from the Alexandria database"}, "values": {"electron_mass_mₑ": 2.2, "electron_masses_by_direction_mₑ": {"along b": 1.7, "at 10° from a": 1.9, "at 10° from the normal to the ab plane": 3.5}, "electron_density_of_states_mass_mₑ": 3.4, "effective_density_of_conduction_states_at_300_K_per_cm3": 1.5e+20, "conduction_bottom_at": "near k = (0.71, 0, −0.36)", "distance_to_the_next_conduction_band_eV": 0.26, "hole_mass_mₑ": 3.1, "hole_masses_by_direction_mₑ": {"along b": 2.3, "at 14° from [10−1]": 2.4, "at 10° from [101]": 8.4}, "hole_density_of_states_mass_mₑ": 5.2, "effective_density_of_valence_states_at_300_K_per_cm3": 3e+20, "valence_top_at": "near k = (0.25, 1, −0.15)", "distance_to_the_next_valence_band_eV": 0.16}, "ground_state": {"method": "r²SCAN", "program": "dft", "energy_above_hull_meV_per_atom": 31, "magnetic_order": "none"}, "notes_on_the_results": {"notes": ["The gap of these bands, 1.44 eV, is well under HSE06's with spin–orbit coupling, 2.64, so their edges may be other states than the real ones, or have other shapes."], "on_the_method": {"known_error": "We have no test on bands as narrow as its holes', whose masses depend strongly on the functional, and whose real carriers often hop as small polarons."}}, "run_times": {"this_property": ["r²SCAN single point with band energies, 3 runs (11 atoms, 80 k-points): from 11 s (bands at 1 k-point) to 34 s (bands at 115 k-points) on 4 vCPUs (Intel Xeon), summing to 63 s.", "r²SCAN single point with band energies, 3 runs (11 atoms, 80 k-points): from 9 s (bands at 285 k-points) to 18 s (bands at 320 k-points) on 16 vCPUs (Intel Xeon), summing to 38 s.", "BoltzTraP2, band interpolation and Boltzmann transport (11 atoms, 5 bands, 489 irreducible k-points): 8 s on 4 vCPUs (AMD EPYC).", "Together these used 15 vCPU-minutes."]}}